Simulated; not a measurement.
{"formula": "Pd2RuF8", "space_group": "C2/m", "property": "magnetic ordering temperature, exchange couplings and magnons", "method": {"name": "r²SCAN fit to collinear orders' energies, with a classical Monte Carlo", "program": "The DFT code and UppASD 6.0.2", "known_error": "On insulators in our tests, it came within a quarter of the measured ordering temperature for 8 of 17, and was mostly too high."}, "notes": ["The couplings are from the energies of collinear orders, with the relaxed crystal held. 26 runs were made, in cells of up to 22 atoms. The k-meshes have 64 to 128 points.", "The magnons are from linear spin-wave theory without anisotropy.", "The Curie–Weiss temperature is much rougher than an ordering temperature, and can have the wrong sign where couplings compete.", "A coupling's neighbours are the number of such pairs that an atom of its first site has, on average.", "With the same couplings, quantum spins S would have mean-field and Curie–Weiss temperatures (S + 1)/S times as large as these classical ones.", "The remaining notes are on the crystal's structure and ground state.", "r²SCAN can choose the wrong magnetic order, or give one to a crystal that really has none."], "caution": "Some of these results are doubtful; see the notes after them.", "values": {"neel_temperature_K": 291, "mean_field_temperature_K": 459, "curie_weiss_temperature_K": -207, "model_keeps_the_order": true, "magnon_bandwidth_meV": 145, "fastest_magnon_speed_km_per_s": 44, "slowest_magnon_speed_km_per_s": 18, "mean_spins_with_what_they_induce_μB": {"Pd": 2.0, "Ru": 2.0}, "chief_couplings": [{"pair": "Pd–Pd", "distance_Å": 3.07, "neighbours": 1, "spins": "parallel", "J_meV": 8.0}, {"pair": "Pd–Pd", "distance_Å": 4.43, "neighbours": 2, "spins": "opposed", "J_meV": -42.8}, {"pair": "Pd–Pd", "distance_Å": 4.83, "neighbours": 2, "spins": "opposed", "J_meV": -1.7}, {"pair": "Pd–Pd", "distance_Å": 5.86, "neighbours": 4, "spins": "opposed", "J_meV": -0.6}, {"pair": "Pd–Pd", "distance_Å": 7.01, "neighbours": 2, "spins": "parallel", "J_meV": -3.1}, {"pair": "Pd–Ru", "distance_Å": 3.76, "neighbours": 1, "spins": "opposed", "J_meV": -16.0}, {"pair": "Pd–Ru", "distance_Å": 3.83, "neighbours": 2, "spins": "parallel", "J_meV": 11.1}, {"pair": "Pd–Ru", "distance_Å": 5.88, "neighbours": 1, "spins": "opposed", "J_meV": 1.1}, {"pair": "Ru–Ru", "distance_Å": 4.43, "neighbours": 2, "spins": "opposed", "J_meV": -4.9}]}, "structure": {"cell": {"a": 9.386, "b": 7.006, "c": 4.427, "beta": 94.41}, "sites": [["Pd", "4i", 0.3752, 0, 0.7544], ["Ru", "2a", 0, 0, 0], ["F", "4i", 0.1426, 0, 0.7249], ["F", "4i", 0.3957, 0, 0.2553], ["F", "8j", 0.1128, 0.193, 0.227]], "relaxed_in": "r²SCAN", "starting_structure": "a calculated one from the Alexandria database"}, "ground_state": {"method": "r²SCAN", "program": "dft", "energy_above_hull_meV_per_atom": 42, "magnetic_order": "antiferromagnetic"}, "notes_on_the_results": {"notes": ["They are fitted to E = −Σ J e·e over pairs of unit vectors, so a positive J favours parallel spins. There are 16 couplings, out to 7.0 Å, which take in those of longer bonds. Of the couplings, 7 are too small to tell from none, and taken as none. The fit has no separate term for 3 bonds within that reach, the shortest at 6.56 Å, so their couplings are either missing or taken in by others. The fit misses the energies by 0.89 meV per spin, where those energies span 110 meV per spin. With only 7 of the couplings it misses by 2.2, so the others may be standing in for something else, and the results are rough.", "All of one atom's couplings add up to: Pd +130, Ru +84.1 meV. In such a sum each counts as positive where it favours this order. In the model, parallel spins lie 84 meV per spin above this order, with the structure held.", "In the model this order is stable against every small turn, so no spiral, canting or other order lies lower.", "The remaining notes are on the crystal's structure and ground state.", "Without a U, the gap in r²SCAN of a compound with moments on an open d shell can be several times too narrow.", "The ground state leaves out spin–orbit coupling, which is strong on Ru, and can change or remove the moments, and with them the order and any gap."]}, "run_times": {"this_property": ["r²SCAN single point, 23 runs (22 atoms, spin-polarised): from 8 s (72 k-points) to 36 s (64 k-points) on 16 vCPUs, summing to 6.2 min.", "r²SCAN single point, 3 runs (11 atoms, 128 k-points, spin-polarised): 16 to 30 s each on 4 vCPUs (AMD EPYC), summing to 66 s.", "UppASD, classical Heisenberg Monte Carlo temperature scan with the model's ground state and spin waves (6 spins and 40 couplings per cell, supercells of some thousands of spins): 26 s on 16 vCPUs (AMD EPYC).", "Together these used 1.8 vCPU-hours."]}}